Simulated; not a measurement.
{"formula": "TiGeSi", "space_group": "Cmcm", "property": "electric field gradients and quadrupole couplings", "method": {"name": "r²SCAN", "program": "dft", "known_error": "In our tests on 74 crystals, 83 quadrupole couplings of various elements lay typically 10% from the measured ones, and within 25% four times in five, though small ones can be far off."}, "notes": ["The gradients are for atoms at rest. Vzz is the tensor's principal value of largest size. A coupling is the size of eQVzz/h, for the isotope's tabulated quadrupole moment Q (Stone, IAEA, INDC(NDS)-0833, 2021)."], "caution": "Some of these results are doubtful; see the notes after them.", "values": {"sites": {"Ti": {"Vzz_1e21_V_per_m2": 0.22, "asymmetry": 0.92, "Vzz_axis": "along a", "isotope": "49Ti", "quadrupole_coupling_size_MHz": 1.29, "highest_NQR_line_MHz": 0.251}, "Ge": {"Vzz_1e21_V_per_m2": 14.9, "asymmetry": 0.26, "isotope": "73Ge", "quadrupole_coupling_size_MHz": 70.7, "highest_NQR_line_MHz": 11.7}, "Si": {"Vzz_1e21_V_per_m2": -2.78, "asymmetry": 0.02}}}, "structure": {"cell": {"a": 3.575, "b": 14.085, "c": 3.608}, "sites": [["Ti", "4c", 0, 0.1088, 0.25], ["Ge", "4c", 0, 0.4366, 0.25], ["Si", "4c", 0, 0.7499, 0.25]], "relaxed_in": "r²SCAN", "starting_structure": "a calculated one from the Alexandria database"}, "ground_state": {"method": "r²SCAN", "program": "dft", "energy_above_hull_meV_per_atom": 56, "magnetic_order": "none"}, "notes_on_the_results": {"notes": ["At Ge and Si, a coarser mesh of k-points may change the gradient by up to a quarter, or by 0.04 × 10²¹ V/m² where it is small.", "Where the asymmetry is near 1, Vzz's sign and axis say little."]}, "run_times": {"this_property": ["r²SCAN single point with electric field gradients (6 atoms, 4,320 k-points): 11 s on 16 vCPUs (AMD EPYC).", "r²SCAN single point with electric field gradients (6 atoms, 1,944 k-points): 15 s on 4 vCPUs (AMD EPYC).", "Together these used 3.9 vCPU-minutes."]}}